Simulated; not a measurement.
{"formula": "Mn2Pd7Au3", "space_group": "Fmmm", "property": "electric field gradients and quadrupole couplings", "method": {"name": "r²SCAN", "program": "our DFT code", "known_error": "These runs use our DFT code's usual PAW data, as the ground state did."}, "notes": ["The gradients are for atoms at rest. Vzz is the tensor's principal value of largest size. A coupling is the size of eQVzz/h, for the isotope's tabulated quadrupole moment Q (Stone, IAEA, INDC(NDS)-0833, 2021). A site's number counts its element's sites in the structure's order.", "Spin–orbit coupling is left out, which can move the gradients at and beside Au. In our tests it moved some heavy elements' by next to nothing, and Bi's in Bi₂Se₃ by over half.", "The gradients are those of the magnetic state, whose order, uneven filling of the orbitals or slight distortion can give a site a gradient or an asymmetry that the structure's symmetry forbids. Where it makes a site's atoms differ, the largest is given. An NQR line leaves out the hyperfine field of that order, which would split it.", "The remaining notes are on the crystal's structure and ground state.", "r²SCAN can give a metal moments that are too large, or that the real one lacks, and can choose the wrong order."], "caution": "Some of these results are doubtful; see the notes after them.", "structure": {"cell": {"a": 5.64, "b": 7.796, "c": 16.965}, "sites": [["Mn", "8i", 0, 0, 0.3329], ["Pd", "4a", 0, 0, 0], ["Pd", "8f", 0.25, 0.25, 0.25], ["Pd", "16j", 0.25, 0.25, 0.0845], ["Au", "4b", 0, 0, 0.5], ["Au", "8i", 0, 0, 0.1666]], "relaxed_in": "r²SCAN", "starting_structure": "a calculated one from the Alexandria database"}, "values": {"sites": {"Mn": {"Vzz_1e21_V_per_m2": -0.69, "asymmetry": 0.15, "isotope": "55Mn", "quadrupole_coupling_size_MHz": 5.52, "highest_NQR_line_MHz": 1.65}, "Pd1": {"Vzz_1e21_V_per_m2": 2.1, "asymmetry": 0.42, "isotope": "105Pd", "quadrupole_coupling_size_MHz": 33.5, "highest_NQR_line_MHz": 9.74}, "Pd2": {"Vzz_1e21_V_per_m2": 2.95, "asymmetry": 0.19, "isotope": "105Pd", "quadrupole_coupling_size_MHz": 47.1, "highest_NQR_line_MHz": 14.0}, "Pd3": {"Vzz_1e21_V_per_m2": -1.02, "asymmetry": 0.95, "isotope": "105Pd", "quadrupole_coupling_size_MHz": 16.3, "highest_NQR_line_MHz": 4.34}, "Au1": {"Vzz_1e21_V_per_m2": 7.4, "asymmetry": 0.24, "Vzz_axis": "along c (towards a neighbouring Mn)", "isotope": "197Au", "quadrupole_coupling_size_MHz": 97.9, "highest_NQR_line_MHz": 49.4}, "Au2": {"Vzz_1e21_V_per_m2": -7.39, "asymmetry": 0.86, "Vzz_axis": "along b", "isotope": "197Au", "quadrupole_coupling_size_MHz": 97.8, "highest_NQR_line_MHz": 54.6}}}, "ground_state": {"method": "r²SCAN", "program": "our DFT code", "energy_above_hull_meV_per_atom": 10, "magnetic_order": "antiferromagnetic"}, "notes_on_the_results": {"notes": ["By Löwdin's projections in our DFT code, Au1's d orbitals hold 9.73 electrons, and dxy + dx²−y² − (dxz + dyz)/2 − dz² is +0.01, with z along the axis of Vzz; Au2's d orbitals hold 9.71 electrons, and dxy + dx²−y² − (dxz + dyz)/2 − dz² is 0.00, with z along the axis of Vzz. These counts move charge from anions to cations, so they compare only between sites with like neighbours, and to about 0.03 electron. A positive imbalance makes Vzz more positive, but uneven p orbitals, which aren't counted, often outweigh it.", "The gradient at Pd1, Pd2 and Pd3 is what is left of large parts that cancel. In our repeats of gradients over 0.3 × 10²¹ V/m² that passed our other checks, our DFT code's and VASP's sizes differed by over a quarter at 3 of 36 sites of Pd.", "The gradient at Au1 and Au2 is less sure than the known error says. Those of linear gold(I) were 11 to 38% too small, and those of square-planar gold(III) up to 1.9 mm/s off, most of all where the measured one is near zero.", "At Mn, Pd1, Pd2 and Pd3, a coarser mesh of k-points may change the gradient by up to a quarter, or by 0.04 × 10²¹ V/m² where it is small.", "Where the asymmetry is near 1, Vzz's sign and axis say little.", "The remaining notes are on the crystal's structure and ground state.", "A non-collinear magnetic order, of which none was calculated, is likely to be lower."]}, "run_times": {"this_property": ["Our DFT code, r²SCAN single point with electric field gradients (24 atoms, 540 k-points, spin-polarised): 2.8 min on 16 vCPUs (AMD EPYC).", "Our DFT code, r²SCAN single point with electric field gradients on a coarser k-mesh as a check (24 atoms, 280 k-points, spin-polarised): 2.5 min on 16 vCPUs (Intel Xeon).", "Our DFT code, r²SCAN single point (24 atoms, 300 k-points, spin-polarised): 4.4 min on 16 vCPUs (AMD EPYC).", "Together these used 2.6 vCPU-hours."]}}